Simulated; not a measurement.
{"formula": "Tl2TcI2Br4", "space_group": "C2/m", "property": "orbital make-up of the electronic states", "method": {"name": "r²SCAN+rVV10, with Löwdin's projections of the states", "program": "our DFT code", "known_error": "In our tests on 61 crystals, our DFT code and VASP agreed within 0.05 eV on a centre and 1 point on a share nine times in ten, but another choice of orbitals often changes a share by 10 to 60% of itself, and typically moves a centre by 0.1 eV, or by 0.3 for an early metal's d and 0.7 for a metal's p."}, "notes": ["Our DFT code projects the states on free atoms' orbitals, made orthogonal by Löwdin's method, and our own script averages over energy, so counts and shares are approximate.", "A shell's centre is the mean energy of the middle 80% of its filled states, over all its element's atoms, and its marks are the means around their 10% and 90% points. Its count includes its share of the bonds, so a formally empty shell has one too.", "The shares of the highest filled and the lowest empty state are means over any states that are degenerate with them. Those within 0.3 eV can differ, since a flatter band nearby can outweigh that state.", "The rest of the states lies in shells that aren't named, such as most elements' outer s, or in no orbital, as between the atoms. Most metals' empty p shells aren't projected on, so their neighbours' counts and shares take in part of that weight.", "These states are calculated without spin–orbit coupling, which would split Br 4p, I 5p and Tl 6p.", "The remaining notes are on the crystal's structure and ground state.", "The crystal's structure is within 0.1 Å of space group I4/m.", "Without a U, the gap in r²SCAN+rVV10 of a compound with moments on an open d shell can be several times too narrow.", "r²SCAN+rVV10 can choose the wrong magnetic order, or give one to a crystal that really has none."], "structure": {"cell": {"a": 10.178, "b": 11.17, "c": 7.188, "beta": 135.09}, "sites": [["Tl", "4h", 0, 0.2496, 0.5], ["Tc", "2a", 0, 0, 0], ["I", "4g", 0, 0.2452, 0], ["Br", "4i", 0.1898, 0, 0.4838], ["Br", "4i", 0.2935, 0, 0.1046]], "relaxed_in": "r²SCAN+rVV10", "starting_structure": "a calculated one from the Alexandria database"}, "values": {"filled_shells": {"Tl 6s": {"electrons_per_atom": 2.0, "centre_eV": -3.71, "lower_mark_eV": -4.9, "upper_mark_eV": -0.6}, "Tl 6p": {"electrons_per_atom": 0.9, "centre_eV": null, "lower_mark_eV": null, "upper_mark_eV": -0.7}, "Tc 4d": {"electrons_per_atom": 5.4, "centre_eV": -2.76, "lower_mark_eV": -4.1, "upper_mark_eV": -0.5}, "I 5p": {"electrons_per_atom": 5.1, "centre_eV": -1.59, "lower_mark_eV": -3.8, "upper_mark_eV": -0.3}, "Br 4p": {"electrons_per_atom": 5.3, "centre_eV": -1.99, "lower_mark_eV": -4.0, "upper_mark_eV": -0.5}}, "shares_within_0.3_eV_of_the_valence_band_top_percent": {"I 5p": 42, "Br 4p": 34, "Tl 6s": 11, "Tc 4d": 11, "Tl 6p": 1, "the rest": 1}, "shares_within_0.3_eV_of_the_conduction_band_bottom_percent": {"Tc 4d": 76, "Br 4p": 10, "I 5p": 7, "Tl 6p": 4, "Tl 6s": 1, "the rest": 2}, "shares_of_the_highest_filled_state_percent": {"I 5p": 62, "Tl 6s": 16, "Br 4p": 15, "Tc 4d": 6, "Tl 6p": 1, "the rest": 1}, "shares_of_the_lowest_empty_state_percent": {"Tc 4d": 80, "Br 4p": 10, "Tl 6p": 5, "I 5p": 2, "Tl 6s": 1, "the rest": 2}}, "ground_state": {"method": "r²SCAN+rVV10", "program": "our DFT code", "energy_above_hull_meV_per_atom": 0, "magnetic_order": "antiferromagnetic"}, "notes_on_the_results": {"notes": ["Part of Tl 6p lies far down, among the s bands, which pull its lower mark down to −13.6 eV, and can pull its centre too, which comes out at −4.06 eV, so neither is given as a value.", "Energies are from the valence-band top, and states are counted down to −12 eV, or −17 for Tl 6s, Tl 6p, I 5p and Br 4p. A shell may have gaps between its marks, so its centre is a mean and needn't be a level. Weight in a distant band can pull a mark far out, and the centre too."]}, "run_times": {"this_property": ["Our DFT code, r²SCAN+rVV10 single point with density of states (18 atoms, 48 k-points, 384-point k-mesh for the density of states, spin-polarised): 76 s on 16 vCPUs (AMD EPYC)."]}}